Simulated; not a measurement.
{"material": "amorphous Mo₆₅Ni₃₅", "nominal_atomic_percent": {"Mo": 65.0, "Ni": 35.0}, "how_its_cells_were_made": "The learned potential PET-MAD-S 1.6 cooled 6 melts of about 100 atoms (starting temperature 1800 to 2100 K) at 14 to 47 K/ps, with its pressure corrected to DFT's, to 45% of their starting temperature, and then to 300 K in a few ps. VASP, in r²SCAN at one k-point, without spin, then relaxed each glass's atoms and volume at 0 K. So fast a quench leaves more disorder than a real glass has, and the composition may really crystallise or unmix.", "cell": "Number 1 of 6. One cell's values scatter about the glass's.", "atoms_in_the_cell": {"Mo": 65, "Ni": 35}, "structure": {"method": "A learned potential's quench, relaxed in r²SCAN by VASP.", "cubic_cell_side_angstrom": 11.196, "positions_angstrom": {"Mo": [[4.77, 6.6, 7.98], [10.36, 8.58, 3.33], [8.3, 6.39, 2.8], [1.79, 9.82, 4.66], [3.01, 4.52, 9.48], [8.2, 10.57, 6.57], [9.95, 6.64, 9.89], [11.09, 0.51, 6.65], [9.35, 6.75, 5.27], [6.2, 1.71, 3.36], [8.06, 4.94, 0.37], [8.85, 2.41, 0.16], [1.41, 6.25, 0.18], [5.98, 10.07, 2.72], [3.18, 11.1, 6.57], [7.9, 8.04, 7.6], [0.49, 4.69, 8.75], [7.27, 6.11, 9.3], [1.17, 7.07, 5.2], [10.74, 8.65, 0.6], [10.29, 9.15, 5.83], [3.86, 0.4, 3.67], [5.2, 4.0, 7.8], [5.99, 1.44, 7.71], [4.09, 5.44, 5.2], [8.26, 10.71, 3.76], [2.39, 5.18, 6.99], [11.01, 4.21, 0.07], [2.63, 1.43, 1.51], [10.9, 2.89, 4.54], [6.4, 5.54, 4.25], [1.78, 1.56, 4.31], [10.81, 1.84, 9.4], [3.12, 8.05, 6.57], [9.21, 5.46, 7.5], [8.82, 1.94, 2.93], [10.72, 0.16, 4.12], [10.1, 9.88, 8.58], [3.83, 2.56, 5.85], [3.5, 4.36, 0.89], [8.6, 1.4, 8.46], [4.55, 2.33, 10.4], [8.73, 4.21, 4.97], [8.17, 8.74, 1.67], [5.91, 0.24, 5.41], [0.02, 1.64, 1.66], [9.05, 10.95, 10.7], [6.48, 7.31, 0.41], [4.13, 3.4, 3.29], [4.99, 0.47, 0.97], [8.43, 1.71, 5.64], [3.19, 9.13, 9.01], [4.98, 10.87, 9.35], [2.17, 8.8, 0.43], [1.79, 2.32, 10.37], [11.11, 7.22, 7.57], [5.58, 7.61, 3.07], [0.5, 10.98, 10.89], [5.46, 9.58, 7.13], [1.41, 2.63, 7.03], [6.21, 2.89, 0.98], [7.4, 8.61, 4.78], [11.16, 5.65, 3.53], [4.1, 6.85, 10.45], [1.34, 3.68, 2.24]], "Ni": [[5.86, 8.46, 9.44], [3.26, 7.63, 4.04], [1.33, 7.76, 2.53], [1.6, 0.31, 8.6], [5.48, 4.82, 10.52], [6.85, 1.04, 10.36], [9.23, 3.97, 9.39], [6.71, 9.95, 11.18], [3.69, 7.08, 1.61], [7.43, 3.98, 2.73], [3.4, 9.44, 2.5], [10.19, 6.4, 1.28], [7.38, 10.34, 8.85], [2.6, 5.65, 3.05], [4.57, 9.14, 0.35], [7.56, 0.44, 1.44], [1.2, 9.5, 7.31], [2.98, 11.17, 10.65], [10.1, 3.04, 7.13], [9.77, 4.08, 2.25], [7.67, 3.5, 7.32], [1.94, 4.11, 4.75], [1.13, 10.4, 2.24], [6.84, 5.64, 6.62], [2.18, 6.84, 8.83], [4.5, 9.44, 4.79], [6.23, 3.24, 5.42], [3.44, 1.86, 8.3], [0.73, 8.57, 9.57], [5.65, 5.35, 1.77], [9.9, 10.73, 1.81], [11.19, 4.93, 6.06], [8.38, 8.49, 10.17], [6.97, 3.25, 9.6], [5.5, 7.44, 5.74]]}}, "density": {"method": "The volume that VASP's r²SCAN gave after the learned potential's quench.", "known_error": "Against 31 measured amorphous metals it was 3% high on average, and its root-mean-square error in a change was 9%.", "g_per_cm3": 9.81}, "resistivity": {"method": "Calculated by the Kubo–Greenwood formula, in r²SCAN without spin, by our plane-wave PAW DFT code, at 500 eV on a shifted 3×3×3 mesh. The formula's delta function is broadened to a half-width of 0.1 eV at 1/e of its height. The conductivity is averaged over the axes. The structure is VASP's relaxed one, with no thermal motion, so the temperature enters only by the Fermi function. Spin–orbit coupling, localisation beyond the cell, and a real sample's impurities, voids and surfaces are left out.", "known_error": "It narrowly missed our bar on 93 measured amorphous metals with under 40% of Mn, Fe and Co. It was about 10% low on average, and the root-mean-square error of the logarithm was 26% (32% among films), against 53% for one constant. By a split made afterwards, the 71 that are based on transition metals give 21% against 28%, with 83% of clearly different pairs in the right order, where our bar is 85%. All ten that measure over 300 µΩ cm came out at 0.4 to 0.7 of that. Only one of the 93 held nitrogen, and none was a boride or phosphide of an early transition metal.", "at_300_k_microohm_cm": 106.0, "at_other_broadenings_microohm_cm": {"0.05 eV": 101.0, "0.2 eV": 107.0, "0.4 eV": 104.0}, "notes_on_the_results": {"cautions": ["Among the checked alloys that were calculated at 100 to 200 µΩ cm, one constant did as well as this method (22%), so a small difference from another such alloy may not be real."]}}, "density_of_states": {"method": "Our sums over the same levels, in r²SCAN without spin, by our plane-wave PAW DFT code, each broadened by exp(−x²/s²) with s = 0.15 eV, and counting both spins.", "known_error": "It wasn't checked against measurements. A measured Sommerfeld coefficient is larger than the bare one, by the electrons' coupling to vibrations and spins.", "at_the_fermi_level_per_ev_and_atom": 0.89}, "run_times": ["r²SCAN ground state and Kubo–Greenwood sums in our DFT code (100 atoms): 343 s on 16 vCPUs (AMD EPYC)."]}